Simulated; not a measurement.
{"formula": "Ce2Zn6Ge3", "space_group": "P-62m", "property": "a calculation that gave no result", "of": {"calculation": "magnetocrystalline anisotropy", "settings": {"functional": "r2SCAN", "self-consistent": false}}, "method": {"name": "magnetocrystalline anisotropy, for the crystal as relaxed in r²SCAN", "program": "dft"}, "notes": ["The remaining notes are on the crystal's structure and ground state.", "r²SCAN leaves the 4f electron of trivalent Ce at the Fermi level, which can make an insulator a metal. A partly filled 4f shell has several states in r²SCAN, and a calculation can end in one that is up to 0.1 eV per atom above the lowest.", "r²SCAN can give a metal moments that are too large, or that the real one lacks, and can choose the wrong order."], "caution": "The crystal's structure or ground state is in some doubt; see the notes after the results.", "structure": {"cell": {"a": 7.628, "c": 4.102}, "sites": [["Ce", "2c", "1/3", "2/3", 0], ["Zn", "3f", 0.1884, 0, 0], ["Zn", "3g", 0.7127, 0, 0.5], ["Ge", "3g", 0.3802, 0, 0.5]], "relaxed_in": "r²SCAN", "starting_structure": "a measured one from the Crystallography Open Database"}, "ground_state": {"method": "r²SCAN", "program": "dft", "energy_above_hull_meV_per_atom": 0, "magnetic_order": "antiferromagnetic", "kind_of_order_is_decided_in_this_method": false}, "notes_on_the_results": {"notes": ["The anisotropy is not settled, since the spins' response to spin–orbit coupling could not be solved.", "The remaining notes are on the crystal's structure and ground state.", "The magnetic order is undecided, since the states that were compared may fill their orbitals differently.", "In its magnetic order, a distortion strains the crystal by up to 0.2%, which is averaged out in the structure that is given."]}, "run_times": {"this_calculation": ["r²SCAN single point with force-theorem magnetic anisotropy, stopped by an error (22 atoms, 5×5×5 k-mesh, spin-polarised): 5.5 min on 16 vCPUs (AMD EPYC)."]}}